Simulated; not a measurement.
{"step": "CH3CH2CH2* → CH3CHCH2* + H*", "face": "Ru(10-15)", "about": "Part of a network of reactions for the thermal atomic layer deposition of Ru on itself. The slab was cut from the crystal at rev-vdW-DF2's lattice (a = 2.711, c = 4.276 Å), and is 7.2 Å thick, with its lowest 50% of atoms held. It has narrow (0001) terraces, between steps of both close-packed sorts. In rev-vdW-DF2's tests of this slab with Cl, CO and an adatom, a finer k-mesh than the energies' moved an energy of adsorption by up to 0.01 eV (0.6%), a wider cell (where the site was the same) by 0.01 eV (0.6%), and more held layers by 0.13 eV (7.0%), where the percentages are of those energies' mean size.", "method": "Plane-wave PAW DFT in our DFT code. rev-vdW-DF2 made the structures and vibrations, from starts that learned potentials proposed, and r²SCAN+rVV10, optB88-vdW and RPBE are single points on those structures. optB88-vdW is close kin to rev-vdW-DF2, so their agreement shows little, and RPBE has no dispersion, so it binds large fragments too weakly. A star marks what is adsorbed. Each fragment is alone in its cell on a clean face, where a film that grows is crowded and rough. Energies are electronic, with no zero-point energy unless they say so. The slab is Ru80, with its lowest 40 atoms held, in a cell of 1.35 nm² by 25 Å, with a dipole correction. Its k-mesh is 2×2 shifted for structures and 3×3 for energies, which are extrapolated from a Gaussian smearing of 0.2 eV. Each energy had a search for lower electronic states. rev-vdW-DF2's also tested for a magnet, and the other methods have spin only where it found one. Wavenumbers are with the slab held still, so by the reduced mass the stretch of a bond to one of its atoms is too low, by up to about half where that atom is much the lighter. Reactants and products are each at their lowest found, and apart, from runs that aren't among those timed here. Atoms count as bonded within 1.22 times the sum of their covalent radii plus 0.1 Å, and hollows of different stacking aren't told apart.", "search": "The learned potential PET-MAD began 18 scans and 40 guesses with the bonds half made, and refined the lowest, which it also tried at 24 other places. Another learned potential climbed from 32 copies of the lowest tops. DFT tried 4 of the lowest paths, and a lower one may exist. Moves between sites and conformers are taken to be faster than the step. One calculator jumped between all these structures, which is the likely cause of any warning on its trajectory's energy.", "known_errors": ["Against 15 barriers of small molecules on Ru, Rh, Ir and NiAl, derived from measurements (three are those of functionals that match molecular beams, one of them RPBE), the mean absolute error was 0.41 eV (46% of the mean size) in rev-vdW-DF2, 0.50 (55%) in r²SCAN+rVV10, 0.35 (39%) in optB88-vdW and 0.16 (18%) in RPBE. On average rev-vdW-DF2 put the 7 from the gas 0.56 eV (77%) too low, the 5 splittings on the surface 0.29 eV (31%) too low and the 3 recombinations 0.28 eV (22%) too high. In rev-vdW-DF2, 29 differences between them of over 0.2 eV (0.87 on average) were 58% off, and 86% had the right sign. So rev-vdW-DF2 missed our pass mark (0.2 eV and 25%, with differences under 50% off and 85% right in sign). RPBE met it. Trends between faces are barely tested. No measured case had a halogen, a precursor or a large ligand, or was on Mo or a silicide.", "A random 162 steps were searched again on PET-MAD alone, about three times as hard and from another seed. In rev-vdW-DF2 its top was over 0.1 eV lower (about 14% of a typical barrier) in 24, and that much higher in 11. Only 10 of the lower ones were converged saddles that lead to the products, and those were at most 0.5 eV lower.", "As a test of the program alone, VASP made r²SCAN+rVV10 single points on the same structures for 1099 steps of smaller fragments without spin. Its barriers differed from our DFT code's by a mean 0.004 eV (0.6% of their mean size), and by at most 0.03."], "outcome": "The top is a saddle that was converged on DFT's forces, with a negative curvature along its mode. DFT relaxations from its two sides gave the structures before and after it. Those could stop at 0.05 eV/Å, so either may be a shelf and no true minimum.", "top_above_the_reactants_eV": {"rev-vdW-DF2": 0.06, "r²SCAN+rVV10": 0.06, "optB88-vdW": 0.08, "RPBE": 0.13, "range": "0.07 eV, of values near zero (0.02 eV without RPBE)"}, "reaction_energy_eV": {"rev-vdW-DF2": -0.57, "r²SCAN+rVV10": -0.64, "optB88-vdW": -0.57, "RPBE": -0.49, "range": "0.15 eV, 26% of their mean size (0.07 eV without RPBE)", "signs": "agree"}, "rates": {"about": "By transition-state theory, at kT/h over the highest in free energy of the top and the two sides, with no tunnelling, diffusion or count of equivalent paths. Where two fragments meet, a constant is per site, and is to be multiplied by both coverages. The adsorbate's atoms vibrate harmonically on a rigid slab, with imaginary modes and those under 50 cm⁻¹ raised to that, which understates the entropy of what is loosely bound.", "°C": [200, 300, 400], "forward": {"rev-vdW-DF2_zero_point_change_to_the_top_eV": -0.09, "rev-vdW-DF2_prefactor_over_the_top_at_300_°C_per_s": "4.6e+12", "log10_rate_constant_per_s": {"rev-vdW-DF2": [12.9, 12.9, 12.9], "r²SCAN+rVV10": [12.9, 12.9, 12.9], "optB88-vdW": [12.7, 12.7, 12.8], "RPBE": [12.2, 12.3, 12.4], "range": [0.7, 0.6, 0.5], "range_without_RPBE": [0.2, 0.2, 0.1]}}, "backward": {"rev-vdW-DF2_zero_point_change_to_the_top_eV": 0.02, "rev-vdW-DF2_prefactor_over_the_top_at_300_°C_per_s": "3.5e+12", "log10_rate_constant_per_s": {"rev-vdW-DF2": [5.6, 6.8, 7.7], "r²SCAN+rVV10": [4.9, 6.3, 7.2], "optB88-vdW": [5.4, 6.7, 7.5], "RPBE": [5.7, 6.9, 7.8], "range": [0.8, 0.6, 0.6], "range_without_RPBE": [0.7, 0.5, 0.5]}}}, "in_rev-vdW-DF2": {"apart": {"CH3CH2CH2*": "C to 2 Ru; C to 1 Ru; H to 1 Ru", "CH3CHCH2*": "C to 2 Ru; C to 1 Ru", "H*": "H to 2 Ru"}, "along_the_path": {"before": {"eV_against_the_top_on_the_structures_mesh": -0.06, "parting_C4–H6_Å": 1.2, "bonded": "C to 2 Ru; C to 1 Ru; H to 1 Ru"}, "top": {"eV_against_the_top_on_the_structures_mesh": 0.0, "parting_C4–H6_Å": 1.44, "bonded": "C to 2 Ru; C to 1 Ru; H to 1 Ru"}, "after": {"eV_against_the_top_on_the_structures_mesh": -0.39, "parting_C4–H6_Å": 2.46, "bonded": "C to 2 Ru; H to 1 Ru; C to 1 Ru; H to 2 Ru"}}, "at_the_top": {"bonds_to_the_slab_Å": {"C1–Ru(s)": [2.18, 2.41], "C4–Ru(s)": [2.27], "H6–Ru(s)": [1.74]}, "own_bonds_Å": {"C1–C4": 1.47, "C4–C7": 1.52}, "bader_charge_e": -0.22, "bader_charges_e": {"C1": -0.24, "C4": -0.06, "C7": 0.03}, "work_function_eV": {"clean": 4.87, "with_it": 4.4}, "d_band_centre_of_the_bonded_atoms_when_clean_eV": -1.32, "largest_move_of_a_slab_atom_Å": 0.09, "wavenumbers_cm-1": "695i 65 75 144 189 219 352 397 488 626 683 869 945 995 1014 1119 1129 1170 1303 1345 1362 1422 1432 1671 2632 2925 2981 2996 3010 3054", "structure_Å": "C1 0.00 0.00 1.76; H2 -0.44 -1.03 1.89; H3 1.00 0.06 2.19; C4 -0.94 1.07 2.11; H5 -0.51 1.79 2.83; H6 -1.07 2.13 1.15; C7 -2.38 0.72 2.41; H8 -3.05 1.59 2.33; H9 -2.75 -0.05 1.72; H10 -2.45 0.32 3.44; Ru(s) -0.28 1.16 -0.06; Ru(s) 0.01 -1.51 -0.12"}}, "run_times": ["a search for a fragment's poses with the learned potential PET-MAD (90 atoms): 404 s on 16 vCPUs (AMD EPYC).", "a search for a step's saddles with the learned potential PET-MAD (90 atoms): 857 s on 16 vCPUs (AMD EPYC).", "rev-vdW-DF2 search for a saddle and its ends in our DFT code, with the learned potential PET-MAD choosing the steps, 2 runs (90 atoms): 1,351 to 2,809 s each on 16 vCPUs (Intel Xeon).", "rev-vdW-DF2 relaxation of a slab in our DFT code (80 atoms): 45 s on 16 vCPUs (AMD EPYC).", "rev-vdW-DF2 single point on a slab in our DFT code, with a search for lower electronic states, 3 runs (80 to 90 atoms): 31 to 535 s each on 16 vCPUs (AMD EPYC).", "r²SCAN+rVV10 single point on a slab in our DFT code, with a search for lower electronic states, 2 runs (80 to 90 atoms): 170 to 248 s each on 16 vCPUs (AMD EPYC).", "optB88-vdW single point on a slab in our DFT code, with a search for lower electronic states, 2 runs (80 to 90 atoms): 45 to 65 s each on 16 vCPUs (AMD EPYC).", "RPBE single point on a slab in our DFT code, with a search for lower electronic states, 2 runs (80 to 90 atoms): 39 to 110 s each on 16 vCPUs (AMD EPYC, Intel Xeon).", "searches for saddles and their ends with a learned potential, and not DFT (90 atoms): 12 s on one shared H100.", "rev-vdW-DF2 force constants of an adsorbate by finite differences in our DFT code, 2 runs (90 atoms): 780 to 933 s each on 16 vCPUs (AMD EPYC, Intel Xeon)."]}